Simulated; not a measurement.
{"material": "amorphous SiO₂/largely crystalline HfO₂ with an oxide layer of 75% Ga and 25% Al", "family": "dipole layers between amorphous silica and largely crystalline hafnia", "design": {"dopant": "Al", "codopant": "Ga", "share": 75}, "added_cations_1e14_per_cm2": {"Al": 1.81, "Ga": 5.44}, "method": "Learned potentials made this structure. NEP89 quenched the two films, and PET-MAD relaxed them, and then, with every mass set to 25 u, melted the middle of the stack at 5000 K, held it at 3200 K for 4.5 ps, cooled it to 1400 K in 9 ps and then to 100 K, and relaxed it. r²SCAN at 500 eV (PAW, Γ point, dipole correction) then relaxed it for up to 12 steps, towards 0.12 eV/Å. Atoms tagged 0 stayed where the potentials put them, and those tagged 2 moved as one body. The undoped stacks' and crystalline oxides' values were calculated beforehand in the DFT code, with the same PAW files. A threshold shift is the vacuum step of a blank, which is the same stack with a layer of HfO₂, less this stack's.", "check_against_measurements": "This method missed its check: for six elements, differences between mean shifts were 0.32 V off, where 0.25 was allowed and predicting no change gives 0.44. That supports a large change's direction, and not its size. The other quantities are unchecked. Measured with Al alone, in other stacks: +40 mV for each 10¹⁴/cm² (Suarez-Segovia et al., IEEE Electron Device Letters), and +0.12 V for 0.56 nm of its oxide (Zheng et al., IEEE Transactions on Electron Devices, 2022). No measured shift was compared for Ga.", "limits": "There is no silicon channel, gate metal or fixed charge, and the layer was put at the interface by hand. The potentials have no explicit long-range electrostatics. PET-MAD's energies favour large dipoles more than r²SCAN's do, so it probably exaggerates differences between layers. The slab's free faces can set its gap. The melt's height is fixed by an assumed volume for each oxide, which the added thickness mostly repeats.", "note": "This is one small glass. Its step scatters from glass to glass by 0.6 to 1.2 V, depending on the layer, so only the mean of many is a prediction. A state's shares are as the DFT code divides it among the atoms, and another division would give other shares.", "zero_of_the_shifts": "The blank only adds HfO₂ to HfO₂, which should shift nothing, yet its vacuum step lies 0.26 ± 0.05 V from that of the stack with no layer, for an unknown cause. So the zero of these shifts is unsure by about that much, and those from the blank were mostly more negative than the measured ones.", "threshold_shift_of_all_cells_V": {"mean": 0.098, "standard_error": 0.073, "cells": 128, "mean_from_the_stack_with_no_layer": 0.363}, "r2SCAN": {"vacuum_step_hafnia_less_silica_eV": -1.75, "slab_gap_eV": 3.936, "highest_filled_state_shares": {"Si": 0.03, "O": 0.96, "Hf": 0.0, "Al": 0.0, "Ga": 0.01}, "lowest_empty_state_shares": {"Si": 0.0, "O": 0.39, "Hf": 0.6, "Al": 0.0, "Ga": 0.01}, "threshold_shift_V": 0.222, "largest_force_left_eV_per_angstrom": 0.056, "dopants": {"Al": {"effective_coordination_number": 3.84, "oxygen_bond_angstrom": 1.771, "share_of_its_oxygens_on_Si": 0.62, "share_of_its_oxygens_on_Hf": 0.62}, "Ga": {"effective_coordination_number": 3.74, "oxygen_bond_angstrom": 1.85, "share_of_its_oxygens_on_Si": 0.45, "share_of_its_oxygens_on_Hf": 0.6}}, "Si_O_Si_bridges": 39, "oxygens_on_one_Si": 18, "O_O_bonds": 0}, "structure_from_the_learned_potentials": {"cell_angstrom": [10.5, 10.5, 28.0], "elements": "Si O O O O O O O O O Si O Si O O Si Si Si O O O O Si O O O O O Si O O Si O O O Si Si O O O O O O O O Si O Si O O Si Si Si O Si Si Si Si O O Si O O Si O O O Si O O Si O O O Hf Hf Hf O O Hf Hf O O O O Hf O O O Hf O O Hf O O O Hf O O Hf Hf Hf O Hf O O O O Hf O Hf O O O Hf Hf O O O O Hf O Hf O Hf O O O O Hf O O O O O O O Hf O O O O Hf Hf O Al Ga O O O Ga O Ga Ga O Ga Al O O O O Ga O O", "tags": "10111111100010110000100100100100111111000100100010111111100011001100011121121111111122221112121212122121122122222111212221212212122211211121122211111111111111111111", "positions_angstrom": [[6.989, 2.081, 15.278], [1.604, 3.578, 8.421], [8.996, 1.83, 9.246], [0.095, 2.997, 11.078], [8.055, 3.685, 11.037], [8.41, 9.927, 9.902], [8.331, 9.436, 12.698], [5.985, 4.485, 9.698], [5.0, 9.398, 10.638], [5.848, 6.997, 8.784], [1.526, 3.075, 6.888], [8.261, 9.441, 5.157], [9.093, 2.476, 10.733], [1.726, 1.472, 6.822], [10.323, 5.386, 9.265], [1.409, 5.092, 9.071], [8.939, 3.014, 5.803], [4.393, 4.19, 6.83], [9.164, 0.213, 7.28], [5.529, 4.785, 5.771], [3.439, 0.842, 10.085], [5.599, 0.946, 5.985], [9.341, 0.075, 5.662], [9.999, 6.629, 11.625], [7.541, 5.536, 7.341], [2.897, 3.779, 6.224], [5.472, 7.672, 17.298], [0.413, 10.182, 5.4], [8.28, 0.438, 8.6], [3.847, 5.406, 13.038], [4.138, 5.215, 8.063], [7.196, 8.347, 5.789], [1.994, 4.792, 10.562], [10.107, 5.935, 17.213], [0.186, 8.014, 9.488], [8.996, 10.234, 11.451], [1.593, 8.151, 8.698], [5.599, 2.68, 11.591], [1.435, 9.415, 7.64], [3.192, 10.084, 5.752], [8.231, 4.339, 5.1], [8.683, 1.3, 11.77], [5.116, 2.912, 7.526], [6.744, 0.899, 8.315], [8.284, 6.885, 9.604], [7.1, 5.345, 5.781], [7.702, 2.66, 6.826], [7.386, 6.855, 8.285], [2.847, 8.721, 9.524], [7.171, 6.848, 5.101], [4.901, 6.191, 12.157], [5.022, 5.724, 9.315], [1.44, 3.681, 11.626], [0.538, 3.208, 16.569], [3.945, 9.926, 9.496], [9.822, 6.736, 10.029], [4.398, 9.058, 12.105], [1.708, 10.411, 6.384], [7.702, 8.119, 7.318], [9.097, 1.572, 5.011], [6.468, 3.97, 11.168], [6.085, 3.277, 14.697], [4.488, 10.1, 7.981], [6.295, 1.896, 7.124], [1.913, 6.532, 8.374], [1.095, 4.578, 13.007], [5.653, 8.899, 5.807], [4.717, 10.113, 6.372], [10.487, 3.394, 6.314], [4.287, 6.257, 10.641], [5.847, 8.739, 16.132], [6.26, 5.287, 12.135], [4.648, 5.924, 22.989], [0.732, 5.958, 19.39], [3.054, 7.312, 15.971], [6.087, 9.428, 21.462], [0.301, 4.222, 18.371], [2.596, 2.675, 12.135], [3.649, 9.89, 18.606], [7.062, 3.586, 18.096], [2.454, 2.611, 16.669], [3.379, 1.985, 18.493], [1.212, 0.809, 16.954], [7.253, 5.265, 17.091], [2.206, 5.926, 22.938], [0.836, 2.427, 21.457], [9.899, 9.426, 22.988], [4.972, 0.677, 21.171], [4.377, 8.923, 15.352], [3.993, 4.099, 19.13], [6.29, 10.052, 16.956], [10.221, 7.677, 21.174], [0.072, 6.477, 13.483], [4.973, 7.676, 21.175], [6.83, 0.643, 14.574], [10.222, 4.177, 21.173], [9.666, 1.579, 16.799], [2.206, 2.427, 22.93], [0.123, 10.101, 11.433], [8.752, 4.175, 22.566], [6.09, 2.426, 21.467], [8.413, 6.64, 16.41], [9.899, 5.926, 22.988], [5.079, 0.827, 18.076], [3.996, 1.126, 16.168], [4.972, 4.175, 21.174], [2.248, 0.674, 20.975], [0.394, 8.428, 13.789], [0.837, 5.927, 21.462], [2.206, 9.43, 22.935], [3.5, 4.174, 22.563], [7.457, 2.429, 22.944], [7.5, 4.172, 20.982], [4.909, 5.894, 19.401], [4.426, 7.854, 18.983], [0.466, 7.614, 18.258], [7.5, 0.682, 20.982], [2.368, 4.28, 17.949], [7.499, 7.676, 20.981], [4.647, 9.426, 22.986], [3.5, 0.675, 22.56], [5.737, 2.541, 19.337], [6.086, 5.925, 21.464], [9.045, 6.255, 14.61], [3.501, 7.675, 22.564], [7.457, 9.43, 22.935], [6.114, 9.458, 19.315], [2.25, 4.178, 20.976], [0.831, 9.349, 19.282], [8.751, 7.676, 22.565], [9.9, 2.425, 22.986], [10.221, 0.676, 21.17], [6.591, 2.016, 16.942], [1.161, 8.374, 16.483], [4.648, 2.424, 22.989], [2.781, 7.243, 17.974], [8.858, 8.112, 17.88], [1.87, 0.527, 18.902], [7.457, 5.927, 22.937], [4.944, 3.955, 17.396], [8.996, 3.236, 18.188], [2.249, 7.676, 20.98], [0.837, 9.426, 21.461], [8.752, 0.676, 22.565], [7.216, 8.372, 15.308], [2.566, 4.856, 13.987], [4.063, 1.772, 11.503], [0.864, 2.346, 19.287], [3.151, 3.62, 15.098], [8.797, 0.476, 18.152], [3.767, 0.128, 14.635], [4.394, 6.02, 15.573], [0.608, 9.622, 15.281], [1.336, 9.537, 12.588], [1.934, 10.471, 14.255], [7.75, 9.552, 18.358], [8.015, 9.861, 14.351], [9.454, 10.381, 15.38], [2.843, 8.642, 12.246], [8.548, 2.47, 15.432], [1.794, 6.259, 14.784], [4.921, 4.312, 15.567], [5.192, 7.739, 12.666], [4.451, 0.082, 12.896]]}, "structure_after_r2SCAN": {"cell_angstrom": [10.5, 10.5, 28.0], "elements": "Si O O O O O O O O O Si O Si O O Si Si Si O O O O Si O O O O O Si O O Si O O O Si Si O O O O O O O O Si O Si O O Si Si Si O Si Si Si Si O O Si O O Si O O O Si O O Si O O O Hf Hf Hf O O Hf Hf O O O O Hf O O O Hf O O Hf O O O Hf O O Hf Hf Hf O Hf O O O O Hf O Hf O O O Hf Hf O O O O Hf O Hf O Hf O O O O Hf O O O O O O O Hf O O O O Hf Hf O Al Ga O O O Ga O Ga Ga O Ga Al O O O O Ga O O", "tags": "10111111100010110000100100100100111111000100100010111111100011001100011121121111111122221112121212122121122122222111212221212212122211211121122211111111111111111111", "positions_angstrom": [[6.861, 1.899, 15.19], [1.604, 3.578, 8.421], [8.973, 1.819, 9.254], [0.077, 2.942, 11.035], [8.03, 3.632, 11.088], [8.388, 9.9, 9.874], [8.267, 9.338, 12.628], [6.013, 4.487, 9.698], [4.986, 9.331, 10.607], [5.848, 6.997, 8.784], [1.526, 3.075, 6.888], [8.261, 9.441, 5.157], [9.064, 2.431, 10.749], [1.726, 1.472, 6.822], [10.297, 5.365, 9.229], [1.387, 5.087, 9.05], [8.939, 3.014, 5.803], [4.393, 4.19, 6.83], [9.164, 0.213, 7.28], [5.529, 4.785, 5.771], [3.392, 0.768, 10.08], [5.599, 0.946, 5.985], [9.341, 0.075, 5.662], [10.008, 6.595, 11.588], [7.541, 5.536, 7.341], [2.897, 3.779, 6.224], [5.328, 7.504, 17.179], [0.413, 10.182, 5.4], [8.28, 0.438, 8.6], [3.749, 5.381, 13.008], [4.138, 5.215, 8.063], [7.196, 8.347, 5.789], [1.953, 4.791, 10.548], [9.942, 5.743, 17.123], [0.179, 7.989, 9.455], [8.961, 10.171, 11.422], [1.583, 8.126, 8.662], [5.57, 2.614, 11.523], [1.435, 9.415, 7.64], [3.192, 10.084, 5.752], [8.231, 4.339, 5.1], [8.678, 1.239, 11.777], [5.116, 2.912, 7.526], [6.744, 0.899, 8.315], [8.274, 6.878, 9.608], [7.1, 5.345, 5.781], [7.702, 2.66, 6.826], [7.386, 6.855, 8.285], [2.853, 8.653, 9.489], [7.171, 6.848, 5.101], [4.85, 6.133, 12.151], [5.036, 5.712, 9.305], [1.409, 3.643, 11.574], [0.387, 3.002, 16.472], [3.93, 9.872, 9.476], [9.816, 6.716, 9.998], [4.359, 8.985, 12.06], [1.708, 10.411, 6.384], [7.702, 8.119, 7.318], [9.097, 1.572, 5.011], [6.44, 3.922, 11.166], [5.921, 3.062, 14.598], [4.488, 10.1, 7.981], [6.295, 1.896, 7.124], [1.887, 6.508, 8.326], [1.022, 4.498, 12.958], [5.653, 8.899, 5.807], [4.717, 10.113, 6.372], [10.487, 3.394, 6.314], [4.275, 6.214, 10.627], [5.726, 8.585, 16.031], [6.191, 5.203, 12.172], [4.457, 5.699, 22.884], [0.573, 5.744, 19.292], [2.948, 7.161, 15.906], [5.896, 9.202, 21.357], [0.137, 4.027, 18.259], [2.584, 2.661, 12.085], [3.503, 9.687, 18.505], [6.9, 3.423, 18.034], [2.307, 2.432, 16.558], [3.202, 1.79, 18.403], [1.06, 0.588, 16.834], [7.087, 5.04, 16.93], [2.015, 5.701, 22.832], [0.645, 2.201, 21.352], [9.707, 9.201, 22.883], [4.781, 0.452, 21.066], [4.261, 8.783, 15.259], [3.822, 3.894, 19.028], [6.153, 9.879, 16.893], [10.03, 7.451, 21.069], [0.0, 6.372, 13.451], [4.782, 7.45, 21.07], [6.7, 0.442, 14.525], [10.031, 3.952, 21.068], [9.499, 1.397, 16.71], [2.015, 2.202, 22.825], [0.082, 10.015, 11.413], [8.561, 3.95, 22.461], [5.898, 2.201, 21.362], [8.25, 6.455, 16.31], [9.707, 5.7, 22.883], [4.912, 0.652, 17.976], [3.877, 0.962, 16.11], [4.781, 3.95, 21.069], [2.057, 0.449, 20.87], [0.368, 8.312, 13.773], [0.646, 5.702, 21.357], [2.015, 9.205, 22.83], [3.309, 3.949, 22.458], [7.266, 2.204, 22.839], [7.309, 3.946, 20.876], [4.84, 5.667, 19.292], [4.305, 7.64, 18.877], [0.311, 7.41, 18.161], [7.309, 0.456, 20.877], [2.204, 4.07, 17.856], [7.308, 7.451, 20.876], [4.456, 9.2, 22.881], [3.309, 0.449, 22.455], [5.566, 2.326, 19.242], [5.895, 5.7, 21.359], [8.938, 6.143, 14.529], [3.31, 7.449, 22.459], [7.266, 9.204, 22.83], [5.96, 9.216, 19.231], [2.059, 3.952, 20.871], [0.661, 9.141, 19.192], [8.56, 7.45, 22.46], [9.709, 2.2, 22.881], [10.03, 0.45, 21.065], [6.483, 1.856, 16.859], [1.061, 8.221, 16.445], [4.456, 2.198, 22.884], [2.667, 7.017, 17.905], [8.706, 7.921, 17.778], [1.708, 0.31, 18.79], [7.266, 5.702, 22.832], [4.778, 3.74, 17.311], [8.83, 3.056, 18.089], [2.058, 7.45, 20.875], [0.646, 9.201, 21.356], [8.561, 0.45, 22.46], [7.099, 8.213, 15.225], [2.49, 4.747, 13.936], [4.028, 1.719, 11.466], [0.687, 2.119, 19.173], [3.03, 3.46, 15.014], [8.653, 0.281, 18.072], [3.688, 0.0, 14.552], [4.256, 5.834, 15.53], [0.55, 9.53, 15.27], [1.282, 9.429, 12.559], [1.855, 10.39, 14.206], [7.602, 9.366, 18.282], [7.919, 9.693, 14.283], [9.34, 10.199, 15.324], [2.807, 8.564, 12.209], [8.422, 2.281, 15.309], [1.679, 6.099, 14.778], [4.816, 4.138, 15.492], [5.16, 7.682, 12.651], [4.396, 0.009, 12.841]]}, "run_times": ["melt and quench of 2 cells with the learned potential PET-MAD, 64 runs (164 atoms): 2,758 to 4,999 s each on 4 vCPUs (AMD EPYC, Intel Xeon).", "r²SCAN relaxation, 128 runs (164 atoms): 114 to 558 s each on 16 vCPUs (AMD EPYC, Intel Xeon).", "HSE06 single point, 4 runs (164 atoms): 427 to 525 s each on 16 vCPUs (AMD EPYC)."]}